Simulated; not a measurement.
{"formula": "V2Cu3Sb4", "space_group": "P6_3/mmc", "property": "shifts of the vibrations at Γ with pressure", "method": {"name": "harmonic modes at Γ, from force constants by displacements in r²SCAN, in cells with 2% less and more volume, with the shape and atoms relaxed, in the same magnetic order", "program": "The DFT code, with our own scripts for the modes and their slopes", "known_error": "In our only test on a metal, Sb, the slope was nearly twice the measured one, while in 14 insulators without moments, half of 62 measured slopes, all under 10 cm⁻¹ per GPa, were met within 0.4."}, "notes": ["A Grüneisen parameter is −d ln ν/d ln V, and a slope is that times the frequency over the bulk modulus, both at zero pressure and 0 K.", "In our tests, two codes' Grüneisen parameters differed by up to 0.15 for lines above 170 cm⁻¹, and mostly by up to 0.4 for those from 90 to 150, and none under 90 was compared. For a line near 90 cm⁻¹ that pressure softens fast, they were −5.9 and −4.4.", "In our tests on 20 non-magnetic metals in r²SCAN, 1.5 times the k-points along each axis changed the highest line's Grüneisen parameter by 3% or less in 18, and by 10 and 14% in the other two.", "The magnetic order lowers the symmetry, and so splits some lines. Their means are given.", "The k-points can move a metal's low modes far: in our tests a denser mesh raised one by half in one metal, and made a large imaginary one real in another.", "The values leave out spin–orbit coupling.", "The remaining notes are on the crystal's structure and ground state.", "r²SCAN can give a metal moments that are too large, or that the real one lacks, and can choose the wrong order."], "caution": "Some of these results are doubtful; see the notes after them.", "values": {"highest_mode_slope_cm-1_per_GPa": 5.4, "highest_mode_gruneisen_parameter": 1.71, "least_gruneisen_parameter_of_modes_from_50_cm-1": 1.2, "modes": [{"frequency_cm-1": 58, "symmetry": "B1u", "allowed_in": "neither Raman nor infrared", "gruneisen_parameter": 1.2, "slope_cm-1_per_GPa": 0.7, "kinetic_energy_and_motion": "Cu 68%, Sb 32%"}, {"frequency_cm-1": 66, "symmetry": "E2u", "allowed_in": "neither Raman nor infrared", "gruneisen_parameter": 3.1, "slope_cm-1_per_GPa": 2.1, "kinetic_energy_and_motion": "Cu 94%"}, {"frequency_cm-1": 69, "symmetry": "A1u", "allowed_in": "neither Raman nor infrared", "gruneisen_parameter": 4.0, "slope_cm-1_per_GPa": 2.9, "kinetic_energy_and_motion": "Cu 100%"}, {"frequency_cm-1": 72, "symmetry": "A2g", "allowed_in": "neither Raman nor infrared", "gruneisen_parameter": 2.1, "slope_cm-1_per_GPa": 1.6, "kinetic_energy_and_motion": "Sb 100%"}, {"frequency_cm-1": 72, "symmetry": "A2u", "allowed_in": "infrared", "gruneisen_parameter": 2.2, "slope_cm-1_per_GPa": 1.6, "kinetic_energy_and_motion": "Cu 60%, Sb 35%"}, {"frequency_cm-1": 74, "symmetry": "E2u", "allowed_in": "neither Raman nor infrared", "gruneisen_parameter": 2.8, "slope_cm-1_per_GPa": 2.1, "kinetic_energy_and_motion": "Cu 95%"}, {"frequency_cm-1": 77, "symmetry": "E1u", "allowed_in": "infrared", "gruneisen_parameter": 2.4, "slope_cm-1_per_GPa": 1.9, "kinetic_energy_and_motion": "Cu 71%, Sb 27%"}, {"frequency_cm-1": 92, "symmetry": "B1g", "allowed_in": "neither Raman nor infrared", "gruneisen_parameter": 2.3, "slope_cm-1_per_GPa": 2.2, "kinetic_energy_and_motion": "Sb 85%"}, {"frequency_cm-1": 92, "symmetry": "E2g", "allowed_in": "Raman", "gruneisen_parameter": 2.1, "slope_cm-1_per_GPa": 2.0, "kinetic_energy_and_motion": "Sb 100%"}, {"frequency_cm-1": 94, "symmetry": "E1g", "allowed_in": "Raman", "gruneisen_parameter": 1.9, "slope_cm-1_per_GPa": 1.8, "kinetic_energy_and_motion": "Sb 100%"}, {"frequency_cm-1": 101, "symmetry": "E2u", "allowed_in": "neither Raman nor infrared", "gruneisen_parameter": 2.3, "slope_cm-1_per_GPa": 2.4, "kinetic_energy_and_motion": "Sb 86%"}, {"frequency_cm-1": 102, "symmetry": "E1u", "allowed_in": "infrared", "gruneisen_parameter": 2.3, "slope_cm-1_per_GPa": 2.4, "kinetic_energy_and_motion": "Sb 67%, Cu 33%"}, {"frequency_cm-1": 108, "symmetry": "E1u", "allowed_in": "infrared", "gruneisen_parameter": 1.6, "slope_cm-1_per_GPa": 1.8, "kinetic_energy_and_motion": "Sb 64%, V 18%, Cu 17%"}, {"frequency_cm-1": 111, "symmetry": "B1u", "allowed_in": "neither Raman nor infrared", "gruneisen_parameter": 3.2, "slope_cm-1_per_GPa": 3.6, "kinetic_energy_and_motion": "Sb 68%, Cu 32%"}, {"frequency_cm-1": 113, "symmetry": "E2g", "allowed_in": "Raman", "gruneisen_parameter": 2.0, "slope_cm-1_per_GPa": 2.3, "kinetic_energy_and_motion": "Sb 99%"}, {"frequency_cm-1": 121, "symmetry": "A2u", "allowed_in": "infrared", "gruneisen_parameter": 1.6, "slope_cm-1_per_GPa": 2.0, "kinetic_energy_and_motion": "Sb 64%, Cu 23%"}, {"frequency_cm-1": 125, "symmetry": "A2u", "allowed_in": "infrared", "gruneisen_parameter": 2.7, "slope_cm-1_per_GPa": 3.5, "kinetic_energy_and_motion": "Cu 91%"}, {"frequency_cm-1": 129, "symmetry": "E2u", "allowed_in": "neither Raman nor infrared", "gruneisen_parameter": 2.6, "slope_cm-1_per_GPa": 3.5, "kinetic_energy_and_motion": "Cu 100%"}, {"frequency_cm-1": 130, "symmetry": "B2u", "allowed_in": "neither Raman nor infrared", "gruneisen_parameter": 2.0, "slope_cm-1_per_GPa": 2.7, "kinetic_energy_and_motion": "Cu 78%"}, {"frequency_cm-1": 139, "symmetry": "B1g", "allowed_in": "neither Raman nor infrared", "gruneisen_parameter": 1.5, "slope_cm-1_per_GPa": 2.2, "kinetic_energy_and_motion": "Sb 92%"}, {"frequency_cm-1": 140, "symmetry": "B2u", "allowed_in": "neither Raman nor infrared", "gruneisen_parameter": 1.9, "slope_cm-1_per_GPa": 2.7, "kinetic_energy_and_motion": "Cu 51%, Sb 33%, V 17%"}, {"frequency_cm-1": 149, "symmetry": "E1u", "allowed_in": "infrared", "gruneisen_parameter": 2.5, "slope_cm-1_per_GPa": 3.9, "kinetic_energy_and_motion": "Cu 57%, Sb 41%"}, {"frequency_cm-1": 157, "symmetry": "E2g", "allowed_in": "Raman", "gruneisen_parameter": 1.7, "slope_cm-1_per_GPa": 2.8, "kinetic_energy_and_motion": "Sb 83%, V 17%"}, {"frequency_cm-1": 160, "symmetry": "E1u", "allowed_in": "infrared", "gruneisen_parameter": 3.1, "slope_cm-1_per_GPa": 5.1, "kinetic_energy_and_motion": "Cu 92%"}, {"frequency_cm-1": 167, "symmetry": "B2u", "allowed_in": "neither Raman nor infrared", "gruneisen_parameter": 2.3, "slope_cm-1_per_GPa": 4.0, "kinetic_energy_and_motion": "Cu 71%, Sb 17%"}, {"frequency_cm-1": 187, "symmetry": "A1g", "allowed_in": "Raman", "gruneisen_parameter": 2.07, "slope_cm-1_per_GPa": 4.0, "kinetic_energy_and_motion": "Sb 100%; stretches V–Sb"}, {"frequency_cm-1": 193, "symmetry": "A2u", "allowed_in": "infrared", "gruneisen_parameter": 1.62, "slope_cm-1_per_GPa": 3.2, "kinetic_energy_and_motion": "V 90%; stretches V–Sb"}, {"frequency_cm-1": 259, "symmetry": "B2u", "allowed_in": "neither Raman nor infrared", "gruneisen_parameter": 1.47, "slope_cm-1_per_GPa": 3.9, "kinetic_energy_and_motion": "V 65%, Sb 35%; stretches V–Sb"}, {"frequency_cm-1": 270, "symmetry": "E1u", "allowed_in": "infrared", "gruneisen_parameter": 1.74, "slope_cm-1_per_GPa": 4.8, "kinetic_energy_and_motion": "V 96%; stretches V–Sb"}, {"frequency_cm-1": 282, "symmetry": "B1g", "allowed_in": "neither Raman nor infrared", "gruneisen_parameter": 2.02, "slope_cm-1_per_GPa": 5.9, "kinetic_energy_and_motion": "V 77%, Sb 23%; stretches V–Sb"}, {"frequency_cm-1": 290, "symmetry": "A2u", "allowed_in": "infrared", "gruneisen_parameter": 2.01, "slope_cm-1_per_GPa": 6.0, "kinetic_energy_and_motion": "V 76%, Sb 22%; stretches V–Sb"}, {"frequency_cm-1": 293, "symmetry": "E2g", "allowed_in": "Raman", "gruneisen_parameter": 1.62, "slope_cm-1_per_GPa": 4.9, "kinetic_energy_and_motion": "V 81%, Sb 19%; stretches V–Sb"}, {"frequency_cm-1": 298, "symmetry": "E2u", "allowed_in": "neither Raman nor infrared", "gruneisen_parameter": 1.81, "slope_cm-1_per_GPa": 5.6, "kinetic_energy_and_motion": "V 96%; stretches V–Sb"}, {"frequency_cm-1": 307, "symmetry": "E1u", "allowed_in": "infrared", "gruneisen_parameter": 1.71, "slope_cm-1_per_GPa": 5.4, "kinetic_energy_and_motion": "V 68%, Sb 30%; stretches V–Sb"}], "bulk_modulus_GPa": 97, "percent_change_of_axes_for_1_percent_of_volume": {"a": 0.32, "c": 0.35}}, "structure": {"cell": {"a": 8.548, "c": 5.295}, "sites": [["V", "2a", 0, 0, 0], ["V", "2c", "1/3", "2/3", 0.25], ["Cu", "6g", 0.5, 0, 0], ["Sb", "2d", "1/3", "2/3", 0.75], ["Sb", "6h", 0.1568, 0.3136, 0.25]], "relaxed_in": "r²SCAN", "starting_structure": "a calculated one from the Materials Project"}, "ground_state": {"method": "r²SCAN", "program": "dft", "energy_above_hull_meV_per_atom": 37, "magnetic_order": "antiferromagnetic"}, "notes_on_the_results": {"notes": ["If it's really a metal, free electrons largely hide the infrared lines.", "A separate calculation of its harmonic spectrum, by frozen waves, found no imaginary mode at its own wavevectors."]}, "run_times": {"this_property": ["r²SCAN relaxation in a fixed cell, 5 runs (18 atoms, 360 k-points, spin-polarised): from 2.0 min (1 step) to 2.6 min (3 steps) on 16 vCPUs (AMD EPYC), summing to 12 min.", "r²SCAN finite-difference Γ-point phonons with their ground state, 3 runs (18 atoms, 360 k-points, spin-polarised): 61 to 72 min each on 16 vCPUs (AMD EPYC), summing to 3.3 h.", "Together these used 56 vCPU-hours."]}}